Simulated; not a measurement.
{"material": "amorphous As₃₃Ag₁₇S₅₀", "family": "infrared chalcogenide glasses", "design": {"base": "S", "second": "Ag", "second_percent": 17, "third": "As", "third_percent": 33, "fourth": null, "fourth_percent": 0}, "nominal_atomic_percent": {"Ag": 17.0, "As": 33.0, "S": 50.0}, "method": "One cell of this glass, which learned potentials quenched from the melt and DFT then relaxed. One cell's values scatter about the glass's. The melts were cooled under a load, which was chosen to bring six trial glasses near their measured densities. So fast a quench leaves more disorder than a real glass has, and the composition may really crystallise or unmix. VASP then calculated the cells in r²SCAN+rVV10 at one k-point, without spin. A cell counts as relaxed if no force is over 0.15 eV/Å. A learned potential proposes how the ions follow a strain or a field, and directions in which it slides are pinned. That can leave one cell's modulus a fifth too high. The moduli are Voigt's averages, an upper bound. Neighbours are counted within 0.4 Å of the sum of their covalent radii but not across four-membered rings, and their means are over the atoms. The mean bond length averages each kind of bond's median. The formation energy is from the elements' crystals and molecules, whose runs had their own cutoff and k-meshes, with no correction. The electrons' responses are plain r²SCAN's. The spectrum is of independent electrons on a finer mesh, with the empty bands raised by HSE06's shift. Tauc's line is fitted where α is 100,000 to 400,000 per cm. The index is at 1550 nm, from that spectrum alone. The index leaves out the defects' absorption, below the Tauc gap or under 0.25 eV in r²SCAN. A nearly gapless cell's index can be a fifth from the others'.", "check_against_measurements": {"summary": "Against measurements on chalcogenide films and glasses, this method's mean error, and its root-mean-square error in a change, were: density 3% low and 4% (32 cases, and 1 with no value); Young's modulus 14% low and 20% (32 cases); index 7% high and 11% (18 cases); dielectric constant κ 4% high and 24% (8 cases, and 2 with no value); Tauc gap 22% low and 29% (27 cases). Over amorphous materials of all sorts, they were 1% high and 2% for 50 bond lengths, and 1% high and 13% for 53 coordination numbers. Between like materials the Tauc gap did no better than predicting no change. There were too few cases to judge dielectric constant κ. No formation energy or thermal conductivity was compared.", "properties": {"density": {"bar": "met", "least_change_taken_as_resolved": "10%"}, "Young's modulus": {"bar": "missed, with an error in a change of 20%, against a bar of 13% and 44% for predicting no change", "least_change_taken_as_resolved": "22%"}, "refractive index": {"bar": "missed, with an error in a change of 11%, against a bar of 3.5% and 22% for predicting no change", "least_change_taken_as_resolved": "13%"}, "mean bond length": {"bar": "missed, with an error in a change of 2.7% among films, against a bar of 2% and 22% for predicting no change", "least_change_taken_as_resolved": "4%"}, "mean coordination number": {"bar": "missed, with an error in a change of 13% (15% among films), against a bar of 10% and 69% for predicting no change", "least_change_taken_as_resolved": "17%"}}, "failed": {"Tauc gap, between like materials": "an error in a change of 29%, against a bar of 9% and 24% for predicting no change"}}, "atoms_in_the_cell": {"Ag": 17, "As": 33, "S": 50}, "density_g_per_cm3": 4.308, "youngs_modulus_gpa": 29.044, "mean_coordination": 3.16, "mean_bond_length_angstrom": 2.465, "formation_energy_ev_per_atom": -0.072, "refractive_index": 2.855, "tauc_gap_ev": 1.609, "bulk_modulus_gpa": 25.888, "shear_modulus_gpa": 11.06, "hse06_gap_between_levels_at_gamma_ev": 0.258, "failures": ["It gave no response to a field. Its gap in r²SCAN is under 0.25 eV, which is too narrow for a finite field."], "structure_from_the_learned_potential": {"cubic_cell_side_angstrom": 13.017, "positions_angstrom": {"Ag": [[4.0, 0.768, 6.277], [10.218, 0.418, 1.086], [9.013, 4.745, 12.594], [3.976, 7.65, 5.036], [7.133, 1.985, 1.74], [8.856, 6.985, 2.935], [6.572, 8.929, 5.473], [6.012, 0.347, 3.9], [11.61, 6.885, 12.618], [10.662, 0.674, 4.907], [3.583, 12.151, 1.544], [5.774, 12.141, 7.9], [5.497, 10.367, 11.057], [5.903, 5.221, 12.608], [4.696, 10.513, 3.774], [1.114, 6.551, 2.532], [4.506, 4.373, 4.128]], "As": [[11.786, 12.145, 8.594], [9.3, 4.744, 5.662], [2.541, 11.889, 11.249], [0.731, 6.373, 6.118], [5.878, 7.409, 1.713], [12.928, 9.991, 1.383], [10.563, 9.048, 5.428], [6.907, 3.089, 7.126], [1.068, 10.061, 10.382], [1.261, 11.992, 4.174], [11.003, 3.96, 9.22], [8.86, 12.02, 6.251], [8.369, 8.403, 12.081], [0.49, 3.864, 1.016], [5.27, 6.638, 9.271], [4.396, 2.884, 9.169], [4.964, 8.578, 7.688], [0.907, 1.87, 8.14], [3.779, 2.64, 1.116], [3.086, 7.737, 12.221], [0.981, 2.511, 4.102], [12.326, 4.938, 11.099], [9.971, 10.341, 3.288], [2.992, 7.34, 8.538], [1.667, 5.075, 10.186], [8.004, 1.915, 10.882], [7.007, 11.182, 0.696], [10.643, 3.235, 2.735], [5.746, 2.961, 11.302], [12.038, 12.59, 12.144], [8.781, 11.67, 10.055], [1.402, 9.579, 6.582], [8.812, 6.808, 9.111]], "S": [[2.175, 2.527, 6.508], [6.745, 11.475, 5.638], [5.714, 2.486, 5.349], [5.815, 6.675, 3.824], [11.868, 0.73, 10.228], [9.07, 10.339, 0.073], [12.875, 10.805, 5.52], [10.686, 5.92, 8.158], [2.789, 5.72, 7.011], [9.669, 10.154, 7.186], [4.158, 10.324, 8.735], [1.984, 4.48, 3.718], [12.457, 3.034, 12.211], [2.596, 5.51, 12.205], [8.101, 5.063, 10.232], [1.167, 12.839, 12.773], [3.181, 11.607, 5.321], [11.282, 12.168, 3.034], [11.726, 5.068, 1.936], [1.795, 10.358, 2.685], [8.371, 0.062, 8.186], [3.764, 1.147, 2.804], [12.072, 10.492, 11.281], [4.793, 1.33, 12.513], [2.381, 2.945, 10.369], [0.209, 1.867, 1.924], [4.174, 0.728, 8.935], [3.727, 10.627, 12.687], [6.463, 9.577, 2.401], [9.091, 2.638, 6.571], [5.542, 3.896, 1.731], [7.259, 5.262, 6.53], [0.027, 8.006, 7.567], [7.826, 12.623, 2.195], [12.092, 0.69, 7.062], [5.342, 7.399, 11.387], [10.099, 8.035, 10.648], [7.458, 9.988, 9.665], [9.236, 6.918, 0.594], [8.943, 2.319, 12.896], [1.559, 7.961, 4.703], [0.626, 8.015, 0.51], [7.228, 12.842, 11.219], [8.702, 4.19, 3.443], [11.748, 3.115, 4.734], [0.98, 11.392, 8.537], [3.627, 7.592, 1.416], [11.488, 8.782, 2.609], [12.86, 3.868, 7.914], [8.769, 7.693, 5.216]]}}, "structure_relaxed_by_dft": {"cubic_cell_side_angstrom": 13.157, "positions_angstrom": {"Ag": [[3.983, 0.855, 6.316], [10.166, 0.497, 1.145], [9.004, 4.812, 12.9], [3.934, 7.567, 4.528], [6.949, 1.714, 1.525], [9.133, 7.287, 2.919], [6.603, 8.923, 5.403], [5.967, 0.316, 3.9], [11.931, 7.161, 12.536], [11.402, 0.507, 4.898], [3.688, 12.287, 1.518], [5.685, 12.29, 7.85], [5.609, 10.502, 11.266], [5.916, 5.228, 12.818], [4.785, 10.644, 3.725], [1.279, 6.48, 2.498], [4.594, 4.372, 4.152]], "As": [[11.838, 12.213, 8.845], [9.354, 4.78, 5.744], [2.525, 11.998, 11.372], [0.834, 6.417, 6.162], [6.054, 7.47, 1.618], [0.033, 10.031, 1.462], [10.64, 9.257, 5.55], [6.945, 3.162, 7.205], [0.989, 10.193, 10.532], [1.419, 12.096, 4.178], [11.127, 4.069, 9.325], [8.835, 12.131, 6.233], [8.591, 8.479, 12.336], [0.266, 4.099, 1.026], [5.323, 6.664, 9.377], [4.357, 2.844, 9.253], [5.059, 8.65, 7.792], [0.758, 1.866, 8.208], [3.776, 2.697, 1.122], [3.196, 7.75, 12.305], [0.948, 2.568, 4.102], [12.495, 5.044, 11.166], [10.173, 10.476, 3.313], [3.079, 7.433, 8.625], [1.751, 5.076, 10.335], [8.033, 2.001, 10.972], [7.192, 11.19, 0.709], [10.691, 3.258, 2.842], [5.749, 2.999, 11.378], [12.215, 12.804, 12.389], [8.773, 11.896, 10.05], [1.458, 9.66, 6.615], [8.905, 6.873, 9.258]], "S": [[2.056, 2.475, 6.585], [6.731, 11.481, 5.643], [5.781, 2.46, 5.405], [6.011, 6.758, 3.757], [11.95, 0.719, 10.422], [9.289, 10.448, 0.157], [13.125, 10.967, 5.534], [10.789, 6.033, 8.264], [2.855, 5.786, 7.11], [9.657, 10.32, 7.298], [4.407, 10.393, 8.98], [2.012, 4.566, 3.891], [12.306, 3.22, 12.411], [2.708, 5.527, 12.366], [8.206, 5.197, 10.462], [1.23, 12.989, 12.949], [3.315, 11.751, 5.345], [11.47, 12.301, 2.905], [11.733, 5.164, 2.179], [1.981, 10.411, 2.722], [8.115, 0.006, 8.155], [3.736, 1.161, 2.787], [12.198, 10.672, 11.543], [4.838, 1.382, 12.657], [2.361, 2.927, 10.498], [0.247, 2.069, 1.914], [4.114, 0.673, 9.026], [3.76, 10.751, 12.79], [6.613, 9.67, 2.401], [9.133, 2.712, 6.727], [5.602, 3.857, 1.764], [7.284, 5.334, 6.545], [0.057, 8.113, 7.566], [7.853, 12.679, 2.25], [11.899, 0.687, 7.33], [5.449, 7.463, 11.486], [10.209, 8.178, 10.768], [7.574, 10.077, 9.97], [9.598, 7.003, 0.603], [8.859, 2.372, 13.045], [1.61, 8.06, 4.749], [0.738, 8.031, 0.621], [7.278, 13.035, 11.311], [8.75, 4.161, 3.56], [11.85, 3.063, 4.823], [0.9, 11.495, 8.647], [3.808, 7.696, 1.373], [11.732, 8.884, 2.752], [12.941, 3.912, 7.966], [8.93, 7.823, 5.236]]}}, "run_times": ["melt and quench on the learned potential PET-MAD-S 1.6 (with VASP's single points, to correct its pressure), 6 runs (100 atoms): 2,819 to 5,525 s each on 4 vCPUs (AMD EPYC, Intel Xeon).", "r²SCAN+rVV10 relaxation in VASP, 6 runs (100 atoms): 753 to 1,787 s each on 16 vCPUs (AMD EPYC, Intel Xeon).", "r²SCAN response to a field in VASP, 2 runs (100 atoms): 3,577 to 3,908 s each on 16 vCPUs (AMD EPYC, Intel Xeon).", "r²SCAN+rVV10 force constants in VASP, 2 runs (100 atoms): 520 to 789 s each on 16 vCPUs (AMD EPYC, Intel Xeon).", "r²SCAN+rVV10 elastic constants in VASP, 6 runs (100 atoms): 619 to 1,219 s each on 16 vCPUs (AMD EPYC, Intel Xeon).", "HSE06 levels in VASP, 4 runs (100 atoms): 150 to 275 s each on 16 vCPUs (AMD EPYC).", "r²SCAN optical spectrum in VASP, 4 runs (100 atoms): 534 to 660 s each on 16 vCPUs (AMD EPYC, Intel Xeon).", "r²SCAN response to a field in VASP, with no result, 2 runs: 126 to 132 s each on 16 vCPUs (AMD EPYC)."]}